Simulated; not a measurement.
{"formula": "HoAl3", "space_group": "Pm-3m", "property": "Bader charges", "method": {"name": "r²SCAN, with Bader's analysis of the density", "program": "our DFT code", "known_error": "In our tests on ten compounds of lanthanides with 4f in the core, our DFT code's charge on the lanthanide was 0.03 to 0.08 e higher than VASP's, and no other element's differed by more."}, "notes": ["A Bader charge is not an oxidation state: in a salt it's usually smaller, and in an alloy it also counts how the atoms share the space.", "Our own script averages the atoms' charges, and gives any maximum of the density on a bond between two like atoms of a non-metal or metalloid to those atoms.", "Electrons between the atoms, as in an electride, count as an atom's unless the density has a maximum there.", "The remaining notes are on the crystal's structure and ground state.", "A real form can lie above another if it is made at high pressure or temperature. DFT can also misrank two forms, as r²SCAN puts rutile above anatase, and hcp Co above bcc.", "Ho is calculated as trivalent, with its 4f electrons held in the core, so their moment and levels are left out. Its PAW file is pslibrary's, regenerated with an added f projector that was set by agreement with VASP."], "values": {"mean_charges_e": {"Ho": 1.09, "Al": -0.36}, "mean_basin_volumes_Å3": {"Ho": 16.6, "Al": 19.5}}, "structure": {"cell": {"a": 4.219}, "sites": [["Ho", "1a", 0, 0, 0], ["Al", "3c", 0, 0.5, 0.5]], "relaxed_in": "r²SCAN", "starting_structure": "a calculated one from the Materials Project"}, "ground_state": {"method": "r²SCAN", "program": "our DFT code", "energy_above_hull_meV_per_atom": 7, "magnetic_order_without_4f_moments": "none"}, "notes_on_the_results": {"notes": ["The remaining notes are on the crystal's structure and ground state.", "The crystal lies 7 meV per atom above another structure of this formula, one from the Materials Project in space group R-3m."]}, "run_times": {"this_property": ["Our DFT code, r²SCAN single point with Bader charges (4 atoms, 2,916 k-points): 7 s on 4 vCPUs (AMD EPYC)."]}}